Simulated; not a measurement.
{"formula": "GdFeO3", "space_group": "Pnma", "property": "the elastic constants, and the bulk, shear and Young's moduli", "method": {"name": "small strains, starting from the crystal as relaxed in r²SCAN+D3", "program": "our DFT code", "run_in": "r²SCAN+D3", "as_run": ["Our DFT code strained the relaxed crystal, in r²SCAN+D3."], "in_general": "The cell is strained slightly along each independent direction, its atoms are relaxed, and the elastic constants are read from the stresses, in the ground state's own method and magnetic order. The moduli are Hill's means for a dense polycrystal at 0 K. They say how a perfect crystal gives at first, and nothing of when it yields or breaks. Our DFT code, VASP or ABINIT gives the forces and stresses, and our own scripts fit the constants to them. Outside our DFT code they also relax the atoms, and they correct VASP's stress for its cutoff."}, "notes": ["Our DFT code strained the relaxed crystal, in r²SCAN+D3."], "structure": {"cell": {"a": 5.602, "b": 7.634, "c": 5.317}, "sites": [["Gd", "4c", 0.0651, 0.25, 0.4831], ["Fe", "4a", 0, 0, 0], ["O", "4c", 0.467, 0.25, 0.6024], ["O", "8d", 0.1985, 0.5531, 0.6964]], "relaxed_in": "r²SCAN+D3", "starting_structure": "a measured one from the Crystallography Open Database"}, "values": {"bulk_modulus_in_GPa": 194, "shear_modulus_in_GPa": 86, "Young's_modulus_in_GPa": 225}, "notes_on_the_results": {"notes": ["Elastic constants in GPa (atoms relaxed under strains of about 1%, x along a and y in the plane of a and b): C₁₁ = 293, C₁₂ = 147, C₁₃ = 149, C₂₂ = 292, C₂₃ = 135, C₃₃ = 299, C₄₄ = 91.9, C₅₅ = 78.4, C₆₆ = 116.", "A polycrystal, by Hill's mean: bulk modulus 194 GPa, shear modulus 86.3 GPa, Young's modulus 225 GPa, Poisson's ratio 0.31."]}, "run_times": {"this_calculation": ["Our DFT code, r²SCAN+D3 relaxation in a fixed cell for the elastic constants, 7 runs (20 atoms, 90 k-points, spin-polarised): from 2.0 min (4 steps) to 4.8 min (7 steps) on 16 vCPUs (AMD EPYC), summing to 22 min."]}}